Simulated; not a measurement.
{"formula": "AlN", "crystal": "AlN", "space_group": "P6_3mc", "property": "how much a point defect lowers the lattice thermal conductivity", "of": {"defect": "Fe on Al's site", "site": "2b (0.3333, 0.6667, 0.0017)", "charge": 1, "unpaired_electrons": 4, "guest's_distance_from_that_site_in_r²SCAN_Å": 0.03, "masses_amu": {"Fe": 55.8, "Al": 27.0}, "1e20_per_cm3_as_percent_of_the_atoms": 0.1}, "series": ["Defects on Al's site in AlN, at a charge of +1, as scatterers of heat", "Fe on Al's site in AlN, at each charge, as a scatterer of heat", "Fe on Al's site in different crystals, at a charge of +1, as a scatterer of heat"], "method": {"programs": "VASP 6.6.1 for the forces, phono3py 4.13 for three-phonon scattering and the Boltzmann equation, FourPhonon 1.3 for four-phonon scattering, and our own scripts for the sum over the three lowest branches, isotope scattering (by Tamura's formula), relaxations, force constants and T-matrix", "steps": ["The defect's spin and starting structure were taken from a separate search of ours in VASP, among several structures. By that search's energies in r²SCAN, set against HSE06's band edges, this is its stable charge for Fermi levels from 0.33 to 0.97 eV above the valence-band top, in a gap of 5.6 eV.", "It was relaxed in r²SCAN in supercells of 72 and 192 sites, and from r²SCAN's structure in HSE06 and in PBEsol in 72, each at that method's own lattice constants, in a uniform background charge, with its spin held. Since one k-point can distort a defect in the small supercell, r²SCAN relaxed it there with 3 symmetric ones, and the force that one alone then leaves was taken out of the other two methods' relaxations. Its distances and stretching constants are given for the large supercell in r²SCAN, and for the small one in the other two. ", "In each of those, force constants were calculated for the guest and its first neighbours, and for any far-moved or spin-bearing atoms and their neighbours, by moves of ±0.02 Å, with symmetry used for equivalent atoms. In r²SCAN's small supercell that was done for the nearest 18 atoms, out to about the second neighbours, and every method takes the outer ones' part from there. HSE06 and PBEsol take the change from the small supercell to the large one from r²SCAN. Further out, to about 9 Å, the change in the force constants comes from the defect's strain and the pure crystal's third-order constants.", "Each phonon's rate of scattering is the T-matrix's, which holds to all orders for one defect in an endless crystal (after Mingo and others, 2010). It's averaged over the defect's orientations, multiplied by the concentration, and added to the phonon's other rates. A rate that is given for a frequency is a weighted mean over the phonons within about 12% of it, each scaled to it as the fourth power (or within about 20% and as the square, for the pure crystal's). So near a sharp resonance it can be far from the rate at that very frequency. Mass and bonds interfere, so their separate parts don't add up to the whole. A resonance here is a frequency at which one scattering channel's phase shift rises through an odd multiple of π/2, where that channel scatters as strongly as it can. It may be sharp or very broad, and is counted only if the shift goes on by at least 0.1π before it falls back. The shifts are found with the crystal's spectrum smoothed over about 0.2% of its highest frequency, so a resonance that needs a sharper feature of that spectrum, such as a flat band's edge, isn't counted. In 200 tests on coarser grids of frequencies and wavevectors, 96% gave the same result within 3%. In the others the lowest resonance moved by up to 60%, or was found on only one grid.", "The pure crystal was relaxed in each method, at 0 K and with no thermal expansion. HSE06's was relaxed in r²SCAN with the hybrid's change in the forces and stress added, as found in a supercell of 72 atoms.", "Its harmonic force constants come from moving each atom by ±0.02 Å, in r²SCAN in a supercell of 192 atoms. HSE06's and PBEsol's are those, plus the method's own difference from r²SCAN in 72 atoms. Each supercell has one k-point, away from Γ, and a cutoff of 420 eV. The dipoles' long-range part has VASP's Born charges in PBEsol, and the electronic permittivity in r²SCAN from our DFT code. It's multiplied by 1.01 in HSE06 and 0.92 in PBEsol, as fitted to their distant force constants.", "Its third- and fourth-order constants were fitted to the forces in small, randomly shaken supercells, in r²SCAN and in PBEsol. HSE06 has no fit of its own. It takes r²SCAN's, with the third order multiplied by 0.99, the ratio of the two methods' cubic forces in one shaken supercell.", "The conductivity is the lattice's alone, with three-phonon, four-phonon and natural isotope scattering, and is a mean over directions unless one is named. Relaxation times were summed over a mesh of 10,625 wavevectors, except in the three lowest branches, which our own script summed over 6,000 distinct ones that crowd towards Γ. There the three- and four-phonon rates are interpolated, with the three-phonon ones near Γ calculated on meshes two and four times as fine. For longer waves than were calculated, both are taken to fall as the square of the frequency. What the full solution of the Boltzmann equation adds to the relaxation times' result was taken from a mesh of 2,025 wavevectors, and the tunnelling between branches was added."], "known_error": "This method missed our pass mark against measurements at 300 K. For 11 impurities that give few free carriers, r²SCAN's added thermal resistivity is typically off by a factor of 1.6, either way, where the mark was 1.5. The worst three are off by 2.5 to 3, and the conductivity itself typically by 22%. Of 21 pairs of their samples that differ clearly, 15 are in the right order. A twelfth impurity gave no result. It's much worse for dopants that give free carriers. For five in Si, 3C-SiC and GaN, the measured added resistivity is typically four times r²SCAN's, and can be far more, probably because the carriers' own scattering is left out. So these values aren't those of a crystal with that many free carriers. The change in the force constants is cut off beyond the nearest atoms, in every method alike. Against r²SCAN's own forces for a frozen sound wave, on ten dopants, that put the bonds' part of the scattering off by about 10% in the middle of the acoustic band, and by a typical factor of 1.5 (2.7 at worst) at the lowest frequencies tested, either way. Against published calculations of 12 defects, r²SCAN's added resistivity is within 40% for nine. For three shallow dopants it's about two to four times smaller than theirs, which we haven't explained."}, "results": {"r²SCAN": {"mean_conductivity_at_300_K_without_free_carriers_W_per_m_K": {"pure": 339, "1e17 per cm³": 338, "1e18 per cm³": 331, "1e19 per cm³": 280, "1e20 per cm³": 147, "1e21 per cm³": 47.3}, "defects_per_cm3_that_lower_it_by": {"a tenth": 4.9e+18, "half": 7e+19}, "with_1e20_defects_per_cm3": {"fall_at_300_K_percent": 57, "added_thermal_resistivity_at_300_K_m_K_per_kW": 3.8, "conductivity_at_300_K_with_part_of_the_scattering_W_per_m_K": {"the change of mass alone": 223, "the change of the bonds alone": 185}, "other_conductivities_W_per_m_K": {"across c, at 300 K": {"pure": 347, "with_defects": 146}, "along c, at 300 K": {"pure": 324, "with_defects": 149}, "at 200 K": {"pure": 724, "with_defects": 212}, "at 400 K": {"pure": 219, "with_defects": 115}, "at 600 K": {"pure": 129, "with_defects": 82.1}, "with boundaries that limit free paths to 20 nm, at 300 K": {"pure": 36.8, "with_defects": 27.7}, "with boundaries that limit free paths to 100 nm, at 300 K": {"pure": 103, "with_defects": 55.4}, "with boundaries that limit free paths to 1000 nm, at 300 K": {"pure": 227, "with_defects": 92.4}}, "below_which_half_of_the_heat_is_carried_by_relaxation_times_at_300_K": {"frequency_THz": {"pure": 5.4}, "free_path_nm": {"pure": 280}}, "mean_scattering_rates_of_phonons_at_300_K_per_ns": {"2 THz": {"by_the_defects": 1.1, "by_their_mass_alone": 0.14, "by_their_bonds_alone": 0.93, "in_the_pure_crystal": 3.2}, "3 THz": {"by_the_defects": 6.6, "by_their_mass_alone": 0.87, "by_their_bonds_alone": 4.8, "in_the_pure_crystal": 7.0}, "4 THz": {"by_the_defects": 28, "by_their_mass_alone": 3.7, "by_their_bonds_alone": 16, "in_the_pure_crystal": 13}, "6 THz": {"by_the_defects": 220, "by_their_mass_alone": 53, "by_their_bonds_alone": 74, "in_the_pure_crystal": 32}, "8 THz": {"by_the_defects": 100, "by_their_mass_alone": 53, "by_their_bonds_alone": 66, "in_the_pure_crystal": 63}, "12 THz": {"by_the_defects": 110, "by_their_mass_alone": 41, "by_their_bonds_alone": 69, "in_the_pure_crystal": 150}}}, "lowest_resonance": {"frequency_THz": 6.3}, "the_guest's_neighbours": [{"to": "1 N", "distance_Å": 1.88, "stretching_constant_eV_per_Å2": 8.7}, {"to": "3 N", "distance_Å": 1.91, "stretching_constant_eV_per_Å2": 8.8}], "Al's_neighbours_in_the_pure_crystal": [{"to": "3 N", "distance_Å": 1.89, "stretching_constant_eV_per_Å2": 9.0}, {"to": "1 N", "distance_Å": 1.9, "stretching_constant_eV_per_Å2": 8.2}], "principal_stiffnesses_against_moving_that_atom_alone_eV_per_Å2": {"Fe": [20.6, 20.6, 20.7], "Al in the pure crystal": [20.8, 23.0, 23.0]}}, "HSE06": {"mean_conductivity_at_300_K_without_free_carriers_W_per_m_K": {"pure": 334, "1e17 per cm³": 334, "1e18 per cm³": 328, "1e19 per cm³": 283, "1e20 per cm³": 155, "1e21 per cm³": 51.5}, "defects_per_cm3_that_lower_it_by": {"a tenth": 5.9e+18, "half": 8.3e+19}, "with_1e20_defects_per_cm3": {"fall_at_300_K_percent": 54, "added_thermal_resistivity_at_300_K_m_K_per_kW": 3.4, "conductivity_at_300_K_with_part_of_the_scattering_W_per_m_K": {"the change of mass alone": 221, "the change of the bonds alone": 200}, "other_conductivities_W_per_m_K": {"across c, at 300 K": {"pure": 342, "with_defects": 155}, "along c, at 300 K": {"pure": 320, "with_defects": 155}, "at 200 K": {"pure": 712, "with_defects": 227}, "at 400 K": {"pure": 216, "with_defects": 121}, "at 600 K": {"pure": 127, "with_defects": 84.8}, "with boundaries that limit free paths to 20 nm, at 300 K": {"pure": 36.8, "with_defects": 27.9}, "with boundaries that limit free paths to 100 nm, at 300 K": {"pure": 102, "with_defects": 56.6}, "with boundaries that limit free paths to 1000 nm, at 300 K": {"pure": 224, "with_defects": 97.0}}, "below_which_half_of_the_heat_is_carried_by_relaxation_times_at_300_K": {"frequency_THz": {"pure": 5.3}, "free_path_nm": {"pure": 280}}, "mean_scattering_rates_of_phonons_at_300_K_per_ns": {"2 THz": {"by_the_defects": 0.91, "by_their_mass_alone": 0.15, "in_the_pure_crystal": 3.3}, "3 THz": {"by_the_defects": 5.0, "by_their_mass_alone": 0.9, "in_the_pure_crystal": 7.1}, "4 THz": {"by_the_defects": 20, "by_their_mass_alone": 3.8, "in_the_pure_crystal": 14}, "6 THz": {"by_the_defects": 180, "by_their_mass_alone": 56, "in_the_pure_crystal": 32}, "8 THz": {"by_the_defects": 98, "by_their_mass_alone": 52, "by_their_bonds_alone": 57, "in_the_pure_crystal": 65}, "12 THz": {"by_the_defects": 120, "by_their_mass_alone": 41, "by_their_bonds_alone": 71, "in_the_pure_crystal": 150}}}, "lowest_resonance": {"frequency_THz": 6.3}, "the_guest's_neighbours": [{"to": "1 N", "distance_Å": 1.9, "stretching_constant_eV_per_Å2": 5.7}, {"to": "3 N", "distance_Å": 1.91, "stretching_constant_eV_per_Å2": 9.6}], "Al's_neighbours_in_the_pure_crystal": [{"to": "3 N", "distance_Å": 1.89, "stretching_constant_eV_per_Å2": 8.8}, {"to": "1 N", "distance_Å": 1.9, "stretching_constant_eV_per_Å2": 7.9}], "principal_stiffnesses_against_moving_that_atom_alone_eV_per_Å2": {"Fe": [17.6, 21.9, 22.0], "Al in the pure crystal": [20.6, 22.8, 22.8]}}, "PBEsol": {"mean_conductivity_at_300_K_without_free_carriers_W_per_m_K": {"pure": 308, "1e17 per cm³": 307, "1e18 per cm³": 299, "1e19 per cm³": 245, "1e20 per cm³": 119, "1e21 per cm³": 35.8}, "defects_per_cm3_that_lower_it_by": {"a tenth": 3.9e+18, "half": 5.4e+19}, "with_1e20_defects_per_cm3": {"fall_at_300_K_percent": 61, "added_thermal_resistivity_at_300_K_m_K_per_kW": 5.1, "conductivity_at_300_K_with_part_of_the_scattering_W_per_m_K": {"the change of mass alone": 204, "the change of the bonds alone": 144}, "other_conductivities_W_per_m_K": {"across c, at 300 K": {"pure": 314, "with_defects": 117}, "along c, at 300 K": {"pure": 297, "with_defects": 125}, "at 200 K": {"pure": 644, "with_defects": 162}, "at 400 K": {"pure": 201, "with_defects": 96.3}, "at 600 K": {"pure": 118, "with_defects": 70.3}, "with boundaries that limit free paths to 20 nm, at 300 K": {"pure": 35.5, "with_defects": 26.2}, "with boundaries that limit free paths to 100 nm, at 300 K": {"pure": 97.6, "with_defects": 50.6}, "with boundaries that limit free paths to 1000 nm, at 300 K": {"pure": 211, "with_defects": 79.3}}, "below_which_half_of_the_heat_is_carried_by_relaxation_times_at_300_K": {"frequency_THz": {"pure": 5.2}, "free_path_nm": {"pure": 260}}, "mean_scattering_rates_of_phonons_at_300_K_per_ns": {"2 THz": {"by_the_defects": 2.4, "by_their_mass_alone": 0.17, "by_their_bonds_alone": 2.1, "in_the_pure_crystal": 3.7}, "3 THz": {"by_the_defects": 15, "by_their_mass_alone": 1.1, "by_their_bonds_alone": 12, "in_the_pure_crystal": 7.8}, "4 THz": {"by_the_defects": 73, "by_their_mass_alone": 4.7, "by_their_bonds_alone": 43, "in_the_pure_crystal": 15}, "6 THz": {"by_the_defects": 200, "by_their_mass_alone": 69, "by_their_bonds_alone": 110, "in_the_pure_crystal": 36}, "8 THz": {"by_the_defects": 100, "by_their_mass_alone": 47, "by_their_bonds_alone": 70, "in_the_pure_crystal": 70}, "12 THz": {"by_the_defects": 130, "by_their_mass_alone": 37, "by_their_bonds_alone": 87, "in_the_pure_crystal": 180}}}, "lowest_resonance": {"frequency_THz": 5.5}, "the_guest's_neighbours": [{"to": "1 N", "distance_Å": 1.86, "stretching_constant_eV_per_Å2": 10.2}, {"to": "3 N", "distance_Å": 1.9, "stretching_constant_eV_per_Å2": 8.1}], "Al's_neighbours_in_the_pure_crystal": [{"to": "3 N", "distance_Å": 1.89, "stretching_constant_eV_per_Å2": 8.8}, {"to": "1 N", "distance_Å": 1.9, "stretching_constant_eV_per_Å2": 7.9}], "principal_stiffnesses_against_moving_that_atom_alone_eV_per_Å2": {"Fe": [18.8, 18.8, 21.3], "Al in the pure crystal": [19.6, 21.8, 21.8]}}}, "structure": {"host": {"cell_in_Å": {"r²SCAN": {"a": 3.105, "c": 4.976}, "HSE06": {"a": 3.104, "c": 4.975}, "PBEsol": {"a": 3.113, "c": 4.982}}, "sites_in_r²SCAN": [["Al", "2b", 0.3333, 0.6667, 0.0017], ["N", "2b", 0.3333, 0.6667, 0.3833]], "starting_structure": "a measured one from the Crystallography Open Database"}, "the_guest's_place_in_r²SCAN_as_fractions_of_the_cell": [0.333, 0.667, 0.996], "nearby_atoms_in_r²SCAN_in_Å_from_the_guest_with_x_along_a_and_y_in_the_plane_of_a_and_b": [["Fe", 0.0, 0.0, 0.0], ["N", 0.0, 0.0, 1.88], ["N", 1.59, -0.92, -0.55], ["N", 0.0, 1.83, -0.55], ["N", -1.59, -0.92, -0.55], ["N", 0.0, 0.0, -3.03], ["Al", 0.0, 1.8, -2.48], ["Al", 1.56, -0.9, -2.48], ["Al", -1.56, -0.9, -2.48], ["Al", 1.6, -0.92, 2.5], ["Al", 0.0, 1.84, 2.5], ["Al", -1.59, -0.92, 2.5], ["Al", -1.58, 2.71, 0.03], ["Al", 1.56, -2.72, 0.03], ["Al", 3.14, 0.01, 0.03], ["Al", 1.58, 2.71, 0.03], ["Al", -3.14, 0.01, 0.03], ["Al", -1.56, -2.72, 0.03]]}, "notes": {"on all the methods": ["These values are for this defect alone, spread at random, with no clusters or precipitates. The higher concentrations may be far more than the crystal can dissolve.", "A charged defect comes with free carriers or with other defects that balance its charge, and their own scattering is left out, as is any heat that carriers conduct. For a shallow dopant, the free carriers can scatter more than the dopant does.", "The charge's pull on the ions is included only within the supercell. In 16 tests in r²SCAN, carrying it on to 11 Å by Coulomb's law typically raised the added resistivity by about 10% (from −4 to +21%), so it's probably a little low here, unless other charges screen that pull. The rates at the lowest frequencies typically rose by half, and at most nearly threefold, while some others fell. In 56 more tests it moved the lowest resonance by over 10% in about a tenth, and at most by a factor of two.", "Scattering by the defect's spin, or by its hopping between equivalent distortions, is left out.", "Spin–orbit coupling is left out.", "In r²SCAN, the added resistivity at 1e20 per cm³ changes by 1.9% without the finest mesh of wavevectors, by relaxation times, and by 11% if the second neighbours' own force constants come from the strain alone.", "The pure crystal's own force constants and scattering rates were calculated once beforehand, in 203 core-hours, which the runs below leave out.", "VASP prints its BRMIX warning once in a charged cell's first, rough run, since that starts from neutral atoms' density. That one is harmless."], "on r²SCAN": ["Its highest filled level lies only 0.37 eV below the lowest empty one of that spin. The force constants are sensitive to that gap, and phonons may also scatter by exciting the electrons, which is left out."], "on HSE06": ["Left free, it lost some of the symmetry of r²SCAN's structure in the small supercell, but gained under 1 meV by that. The single k-point lacks that symmetry too and is the likely cause, so it was relaxed again with the symmetry held, and that is the structure used. "], "on PBEsol": ["Force constants that should be equal differ from their mean by up to 0.87 eV/Å², or 4.2% of a host atom's stiffness, so they are rough.", "Its highest filled level lies only 0.14 eV below the lowest empty one of that spin. The force constants are sensitive to that gap, and phonons may also scatter by exciting the electrons, which is left out.", "Left free, it lost some of the symmetry of r²SCAN's structure in the small supercell, but gained only 1 meV by that. The single k-point lacks that symmetry too and is the likely cause, so it was relaxed again with the symmetry held, and that is the structure used."]}, "run_times": ["r²SCAN relaxation in VASP, 2 runs (72 to 192 atoms): 946 to 1,317 s each on 32 vCPUs (AMD EPYC, Intel Xeon).", "r²SCAN relaxation in VASP (72 atoms): 210 s on 16 vCPUs (AMD EPYC).", "r²SCAN force constants in VASP, 5 runs (72 atoms): 789 to 3,089 s each on 16 vCPUs (AMD EPYC).", "the change in the force constants, and the supercell's stability, 7 runs: 1 to 2 s each on 4 vCPUs (AMD EPYC, Intel Xeon).", "r²SCAN force constants in VASP, 3 runs (192 atoms): 2,085 to 2,564 s each on 32 vCPUs (AMD EPYC).", "the T-matrix, and the Boltzmann equation in phono3py, 3 runs: 190 to 310 s each on 16 vCPUs (AMD EPYC, Intel Xeon).", "the scattering's phase shifts, for any resonances, 3 runs: 66 to 82 s each on 16 vCPUs (AMD EPYC).", "HSE06 relaxation in VASP, 2 runs (72 atoms): 658 to 849 s each on 16 vCPUs (AMD EPYC).", "HSE06 single point, with the orbitals' phases, in VASP (72 atoms): 305 s on 16 vCPUs (Intel Xeon).", "HSE06 force constants in VASP, 3 runs (72 atoms): 1,456 to 2,520 s each on 16 vCPUs (AMD EPYC).", "PBEsol relaxation in VASP, 2 runs (72 atoms): 135 to 318 s each on 16 vCPUs (AMD EPYC, Intel Xeon).", "PBEsol force constants in VASP, 2 runs (72 atoms): 830 to 910 s each on 16 vCPUs (AMD EPYC)."]}